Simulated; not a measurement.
{"formula": "TbMnO3", "space_group": "Pnma", "property": "the optical frequencies, with the atoms that move in each", "method": {"name": "lattice dynamics at Γ, starting from the crystal as relaxed in r²SCAN", "program": "our DFT code", "run_in": "r²SCAN", "as_run": ["Our DFT code calculated the vibrations at Γ from displacements in r²SCAN, for the relaxed crystal, in its magnetic order."], "in_general": "The harmonic frequencies at the zone centre of the primitive cell are calculated in the ground state's own method and magnetic order, for a metal or an insulator. They leave out the longitudinal shift, anharmonicity and the rest of the zone, so they can't show that a crystal is stable. Against 15 or more crystals' measurements, r²SCAN's and HSE06's highest frequency was typically 2 or 3% off, more if soft. Our DFT code gives the force constants, or VASP the forces on displaced atoms, from which our own scripts take them. The scripts impose the crystal's symmetry and the acoustic sum rule, and find the modes.", "caveats": ["Our PAW files hold the 4f electrons of Tb in the core, as those of a trivalent ion, so its 4f moments and levels are left out unless a method treats that shell by name."]}, "notes": ["Our DFT code calculated the vibrations at Γ from displacements in r²SCAN, for the relaxed crystal, in its magnetic order."], "structure": {"cell": {"a": 5.836, "b": 7.371, "c": 5.272}, "sites": [["Tb", "4c", 0.084, 0.25, 0.4814], ["Mn", "4a", 0, 0, 0], ["O", "4c", 0.4662, 0.25, 0.6093], ["O", "8d", 0.1749, 0.5526, 0.7031]], "relaxed_in": "r²SCAN", "starting_structure": "a measured one from the Crystallography Open Database"}, "values": {"lowest_optical_vibration_at_Γ_in_cm⁻¹": 84, "highest_vibration_at_Γ_without_the_longitudinal_shift_in_cm⁻¹": 649}, "notes_on_the_results": {"notes": ["Optical vibrations at Γ in cm⁻¹, each with the element that has the largest share of its kinetic energy: 84 (84% Tb), 98 (77% Tb), 113 (98% Tb), 115 (97% Tb), 119 (76% Tb), 138 (98% Tb), 140 (95% Tb), 160 (93% Tb), 166 (99% Tb), 167 (51% Mn), 173 (58% Mn), 183 (37% Mn), 184 (66% Mn), 197 (79% Mn), 202 (57% Mn), 225 (70% Mn), 257 (47% O), 262 (66% Mn), 278 (61% Mn), 278 (98% O), 284 (96% O), 284 (45% O), 309 (58% O), 313 (99% O), 318 (99% O), 325 (86% O), 325 (91% O), 328 (71% O), 332 (98% O), 332 (98% O), 339 (58% O), 344 (97% O), 355 (52% O), 372 (72% O), 375 (98% O), 381 (100% O), 385 (86% O), 396 (74% Mn), 454 (100% O), 454 (100% O), 460 (100% O), 463 (86% O), 476 (100% O), 500 (89% O), 506 (100% O), 511 (74% O), 521 (98% O), 522 (100% O), 525 (76% O), 529 (70% O), 560 (76% O), 564 (78% O), 571 (100% O), 574 (88% O), 584 (89% O), 589 (100% O), 649 (98% O). In a polar crystal these are the transverse frequencies.", "Each element's frequency in cm⁻¹, if one of its atoms moved in every primitive cell, all in step, with the other atoms held, as a root mean square over sites and directions: Tb 148, Mn 312 and O 430. The root mean square of all the frequencies at Γ, with the three acoustic ones as zero, is 367 cm⁻¹."]}, "run_times": {"this_calculation": ["Our DFT code, r²SCAN finite-difference Γ-point phonons with their ground state (20 atoms, 96 k-points, spin-polarised): 20 min on 16 vCPUs (Intel Xeon)."]}}